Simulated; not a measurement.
{"property": "XPS core-level shifts at a defect", "host": "4H-SiC", "formula": "SiC", "space_group": "P6_3mc", "defect": "vanadium (V, which isn't a vacancy) on a site of Si next to an interstitial H", "symbol": "V_Si–H_i(+2)", "charge": 2, "series": ["Core-level shifts of V in 4H-SiC", "Core-level shifts of the host's atoms around a guest on a site of Si next to an interstitial H in 4H-SiC"], "method": "Every value is calculated by DFT, and not measured, in the plane-wave PAW program VASP 6.6.1. The cell has 160 sites, on a lattice from r²SCAN in our DFT code, with one mean-value k-point, a cutoff of 410 eV and the PAW files C, H, Si_GW and V_sv. The start is the lowest state of this charge in an earlier search of many sites, shapes and spins, in r²SCAN and HSE06. Its relaxation is in the meta-GGA r²SCAN, as a closed shell. That state's bonds, charges and core levels are used to choose at most three atoms, within 5.5 Å of the defect. On that structure, r²SCAN, the screened hybrid HSE06 and the GGA PBEsol give each one's binding energy as the difference of two total energies (ΔSCF), without and with a whole core hole. Its electron leaves the cell, the valence electrons relax, and the atoms and the other core electrons are held. The hole has no spin, and there is no spin–orbit coupling. Such an energy holds a constant of the PAW file, so only its shift is given, from a reference in the same supercell. Our own code aligns each cell with the perfect one by its far atoms' core levels, and takes out the potential of a charged defect's images, as Kumagai and Oba's point charges (Phys. Rev. B 89, 195205) in the crystal's calculated static permittivity. Bader charges are from critic2, with the smooth valence density summed in the whole density's basins, so they can differ from all-electron ones. The warm-ups start from neutral atoms' density, which in a charged cell draws a harmless warning from VASP's mixer (BRMIX).", "definitions": "A positive shift is to a higher binding energy. It's that between two peaks of one sample, with one Fermi level, in the limit of few defects. A defect that moves the Fermi level also moves all the peaks together, which isn't counted. A charged defect's own potential is counted, with no screening by free carriers or by a nearby defect of the other sign. The initial-state part is from the Kohn–Sham core level in the ground state, and the screening part is the rest, which is negative where the electrons screen the hole better than at the reference. The final state is the one that an SCF with a closed shell reached, and there are no satellites, widths or intensities. Few atoms lie beside a dilute defect, so a shift doesn't show that its peak could be seen. A small v is a vacancy.", "lab_check": "This method missed its lab check, whose mark was a mean miss of 25%. On 36 shifts of a host's atom with one or two known bonds changed, r²SCAN's mean miss was 0.63 eV, or 56% of the measured shifts' mean size (59% in HSE06 and 52% in PBEsol). Of the 34 that were measured at 0.3 eV or more, it gave 33 the right sign and 1 almost no shift, but it gave the smaller shift of Si–H in silicon the wrong sign. All are lines of O, C, Si, Ge or As, so no metal's line was checked, and none was measured at a lone defect in a bulk crystal. They are of the same bond at a surface, at an interface or in a film, where its strain, screening and charge differ. Our shift was too large in 13 of the 14 where our defect was charged (mostly O–H), and too small in 15 of the 22 where it was neutral. On 6 shifts between two forms of a guest, mostly in heavily doped or implanted samples, r²SCAN's mean miss was 2.55 eV (89%), with every sign right. Most of that miss is from two shifts in SiO₂ between forms of opposite charge, which it made about 2.5 times too large.", "known_error": "In our tests in r²SCAN, a cell about twice as large moved 35 shifts at 16 charged defects by a mean 0.02 eV (1.5% of their mean size) and at most 0.08, and 12 shifts at 6 neutral ones by a mean 0.04 eV (6%) and at most 0.15, at a deep defect in silicon. A cutoff of 600 eV with harder PAW files for the light elements moved 20 shifts by a mean 0.01 eV (0.7%). Like atoms' core levels in the perfect cells differ by up to 0.04 eV, and mostly by under 0.01, so a shift of under 0.1 eV means little. Searching 61 defects again, with three times the random moves, found a lower state at 7 of their 183 stable charges (4%).", "notes": ["H has no core level.", "In our tests on a few gas molecules, the frozen core of this PAW file for Si made Si 2p shifts about 10% larger than all-electron ΔSCF's in PySCF with bonds to F or Cl, and about 20% with bonds to O."], "lines": [{"line": "V 2p", "atom": "V2", "which": "the defect's own V", "neighbours_in_r²SCAN": "4 C at 1.89 to 2.06 Å, 1 H at 1.93 Å and 3 Si at 2.52 Å", "Bader_charge_in_r²SCAN_e": 1.54, "against": "the line of V_Si(+1) in the same crystal", "note": "With the hole the far atoms feel only part of the charge that they do of a hole in the perfect crystal (60% in PBEsol). So some charge may have fallen towards that hole, or another final state may lie close by, and this shift is less sure. With the hole in the reference the lowest empty level lies only 0.17 eV in PBEsol above the highest filled one, at this k-point. So some charge may have fallen towards that hole, or another final state may lie close by, and this shift is less sure.", "shift_eV": {"r²SCAN": 0.35, "HSE06": 0.4, "PBEsol": 0.36}, "agreement_between_methods": "The three methods agree on the sign. They span 0.05 eV, or 14% of their mean size.", "parts_in_r²SCAN_eV": {"initial_state": 0.43, "screening": -0.08}, "alignment_and_images_included_in_r²SCAN_eV": 0.33, "reference_sites_in_r²SCAN": [{"neighbours": "4 C at 1.91 to 1.92 Å", "Bader_charge_e": 1.62}]}, {"line": "C 1s", "atom": "C3", "which": "a C that is bonded to H, and is on or near a site of its own, 1.1 Å from the nearest part of the defect", "neighbours_in_r²SCAN": "1 H at 1.09 Å and 3 Si at 1.87 Å", "Bader_charge_in_r²SCAN_e": -1.95, "against": "the line of C on the same kind of site in the perfect crystal", "shift_eV": {"r²SCAN": 0.98, "HSE06": 0.98, "PBEsol": 0.88}, "shift_from_the_mean_line_of_all_its_sites_eV": {"r²SCAN": 1.01, "HSE06": 1.0, "PBEsol": 0.91}, "agreement_between_methods": "The three methods agree on the sign. They span 0.10 eV, or 11% of their mean size.", "parts_in_r²SCAN_eV": {"initial_state": 0.88, "screening": 0.1}, "alignment_and_images_included_in_r²SCAN_eV": 0.65, "reference_sites_in_r²SCAN": [{"share": 0.5, "neighbours": "4 Si at 1.88 to 1.90 Å", "Bader_charge_e": -2.73, "shift_from_the_mean_eV": -0.03}, {"is_this_atom's": true, "share": 0.5, "neighbours": "4 Si at 1.89 Å", "Bader_charge_e": -2.73, "shift_from_the_mean_eV": 0.03}]}, {"line": "Si 2p", "atom": "Si13", "which": "the Si whose bonds the defect changes most, or one of several such, which is on or near a site of its own, 2.5 Å from the nearest part of the defect", "neighbours_in_r²SCAN": "4 C at 1.84 to 1.97 Å and 1 V at 2.52 Å", "Bader_charge_in_r²SCAN_e": 2.69, "against": "the line of Si on the same kind of site in the perfect crystal", "shift_eV": {"r²SCAN": 1.14, "HSE06": 1.19, "PBEsol": 1.1}, "shift_from_the_mean_line_of_all_its_sites_eV": {"r²SCAN": 1.15, "HSE06": 1.21, "PBEsol": 1.12}, "agreement_between_methods": "The three methods agree on the sign. They span 0.09 eV, or 8% of their mean size.", "parts_in_r²SCAN_eV": {"initial_state": 1.2, "screening": -0.06}, "alignment_and_images_included_in_r²SCAN_eV": 0.63, "reference_sites_in_r²SCAN": [{"share": 0.5, "neighbours": "4 C at 1.88 to 1.89 Å", "Bader_charge_e": 2.74, "shift_from_the_mean_eV": -0.02}, {"is_this_atom's": true, "share": 0.5, "neighbours": "4 C at 1.89 to 1.90 Å", "Bader_charge_e": 2.73, "shift_from_the_mean_eV": 0.02}]}], "structure_in_r²SCAN": {"shape": "One H lies between the sites, with 1 C at 1.09 Å. One V lies 0.96 Å from a 4-fold site of Si, with 4 C at 1.89 to 2.06 Å, 1 H at 1.93 Å and 3 Si at 2.52 Å. Those two atoms are 1.93 Å apart. The site of Si that holds V is of kind 1 of 2, which has 4 C at 1.88 to 1.89 Å in the perfect crystal.", "largest_force_eV_per_Å": 0.02, "triplet_above_the_closed_shell_at_this_structure_and_k_point_eV": 1.55, "nearest_and_most_shifted_atoms": {"columns": "atom, x, y and z (Å from the defect's middle), Bader charge (e), and initial-state shift (eV; C 1s, Si 2p and V 2p) from its own site in the perfect crystal, or for one of the defect's own atoms from its reference", "rows": ["H1 0.004 0.004 0.963 -0.13 –", "V2 -0.004 -0.004 -0.963 +1.54 +0.43", "C3 -0.003 0.000 2.053 -1.95 +0.88", "C4 -0.003 -1.874 -0.681 -2.27 +1.33", "C5 -1.622 0.934 -0.681 -2.27 +1.34", "C6 1.616 0.933 -0.679 -2.27 +1.32", "C7 -0.005 -0.002 -3.020 -2.51 +2.40", "Si8 -0.004 1.802 2.551 +2.75 +0.52", "Si9 1.558 -0.901 2.552 +2.75 +0.52", "Si10 -1.564 -0.902 2.548 +2.75 +0.53", "Si11 -0.005 -1.923 -2.596 +2.69 +1.20", "Si12 1.661 0.959 -2.594 +2.69 +1.19", "Si13 -1.668 0.957 -2.596 +2.69 +1.20", "C14 1.533 2.660 1.882 -2.72 +0.66", "C15 3.070 0.000 1.883 -2.72 +0.65", "C16 -1.540 2.660 1.881 -2.72 +0.65", "Si17 -0.005 -0.001 -5.063 +2.70 +1.24"]}, "references": {"V_Si(+1)": "One V lies on a 4-fold site of Si, with 4 C at 1.91 to 1.92 Å. The site of Si that holds V is of kind 2 of 2, which has 4 C at 1.89 to 1.90 Å in the perfect crystal."}, "primitive_cell_Å": ["3.0779 0.0000 0.0000", "-1.5390 2.6655 0.0000", "0.0000 0.0000 10.0772"], "supercell_matrix": [[0, 4, 0], [2, -1, -1], [-5, -2, 0]], "nearest_image_Å": 12.3}, "run_times": ["r²SCAN relaxation in VASP, with core levels and a triplet's single point, 2 runs (160 to 161 atoms): 508 to 530 s each on 16 vCPUs (AMD EPYC).", "r²SCAN relaxation of the perfect cell in VASP, with core levels and Bader charges (160 atoms): 369 s on 16 vCPUs (AMD EPYC).", "r²SCAN single point in VASP, and its Bader charges in critic2, 3 runs (160 to 161 atoms): 160 to 575 s each on 16 vCPUs (AMD EPYC, Intel Xeon).", "r²SCAN single points without a core hole and with each, in VASP, from a semilocal warm-up, 4 runs (160 to 161 atoms): 379 to 1,640 s each on 16 vCPUs (AMD EPYC, Intel Xeon).", "HSE06 single point without a core hole, in VASP, from a semilocal warm-up, 3 runs (160 to 161 atoms): 604 to 959 s each on 16 vCPUs (AMD EPYC).", "HSE06 single point with a core hole, in VASP, from a semilocal warm-up, 8 runs (160 to 161 atoms): 397 to 5,241 s each on 16 vCPUs (AMD EPYC, Intel Xeon).", "PBEsol single points without a core hole and with each, in VASP, from a semilocal warm-up, 4 runs (160 to 161 atoms): 191 to 764 s each on 16 vCPUs (AMD EPYC).", "PBEsol single point without a core hole, in VASP, from a semilocal warm-up (160 atoms): 72 s on 16 vCPUs (AMD EPYC)."]}